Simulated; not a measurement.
{"formula": "Bi3Mn4O12(NO3)", "space_group": "P312", "property": "electric field gradients and quadrupole couplings", "method": {"name": "r²SCAN+U+rVV10 (U = 1.7 eV on Mn)", "program": "dft", "known_error": "In our tests on 74 crystals, none a known magnet or with a U, 83 quadrupole couplings lay typically 10% from the measured ones, but small ones can be far off, and in four salts with nearly degenerate d orbitals Fe's Mössbauer splittings were mostly 1.6 to 3 times too large."}, "notes": ["The gradients are for atoms at rest. Vzz is the tensor's principal value of largest size. A coupling is the size of eQVzz/h, for the isotope's tabulated quadrupole moment Q (Stone, IAEA, INDC(NDS)-0833, 2021, and for Bi arXiv:2503.19488). A site's number counts its element's sites in the structure's order. The gradients are calculated with harder PAW data than usual, which can change the gradients at elements other than Bi by about a tenth.", "Spin–orbit coupling is left out, which can move the gradients at and beside Bi. In our tests it moved some heavy elements' by next to nothing, and Bi's in Bi₂Se₃ by over half.", "The remaining notes are on the crystal's structure and ground state.", "In our tests on oxides, the gap in r²SCAN with a U missed measured ones by 0.5 eV on average, and was about as often too wide as too narrow.", "With spin–orbit coupling a gap in r²SCAN+U+rVV10 is usually too narrow, so it needn't be nearer the real one than the gap without.", "r²SCAN+U+rVV10 can choose the wrong magnetic order, or give one to a crystal that really has none."], "caution": "Some of these results are doubtful; see the notes after them.", "values": {"sites": {"Bi1": {"Vzz_1e21_V_per_m2": -15.2, "asymmetry": 0.15, "Vzz_axis": "along c", "isotope": "209Bi", "quadrupole_coupling_size_MHz": 155, "highest_NQR_line_MHz": 25.9}, "Bi2": {"Vzz_1e21_V_per_m2": -50.3, "asymmetry": 0.03, "Vzz_axis": "along c", "isotope": "209Bi", "quadrupole_coupling_size_MHz": 513, "highest_NQR_line_MHz": 85.6}, "Mn1": {"Vzz_1e21_V_per_m2": 0.4, "asymmetry": 0.57, "isotope": "55Mn", "quadrupole_coupling_size_MHz": 3.23, "highest_NQR_line_MHz": 0.916}, "Mn2": {"Vzz_1e21_V_per_m2": 0.38, "asymmetry": 0.59, "isotope": "55Mn", "quadrupole_coupling_size_MHz": 3.01, "highest_NQR_line_MHz": 0.853}, "N": {"Vzz_1e21_V_per_m2": -0.132, "asymmetry": 0.07, "isotope": "14N", "quadrupole_coupling_size_MHz": 0.065, "highest_NQR_line_MHz": 0.05}, "O1": {"Vzz_1e21_V_per_m2": 20.4, "asymmetry": 0.86, "isotope": "17O", "quadrupole_coupling_size_MHz": 12.7, "highest_NQR_line_MHz": 3.43}, "O2": {"Vzz_1e21_V_per_m2": -7.85, "asymmetry": 0.72, "isotope": "17O", "quadrupole_coupling_size_MHz": 4.86, "highest_NQR_line_MHz": 1.35}, "O3": {"Vzz_1e21_V_per_m2": -8.94, "asymmetry": 0.05, "isotope": "17O", "quadrupole_coupling_size_MHz": 5.53, "highest_NQR_line_MHz": 1.66}}}, "structure": {"cell": {"a": 4.961, "c": 13.037}, "sites": [["Bi", "1a", 0, 0, 0], ["Bi", "2g", 0, 0, 0.3565], ["Mn", "2h", "1/3", "2/3", 0.1862], ["Mn", "2i", "2/3", "1/3", 0.1866], ["N", "1d", "1/3", "2/3", 0.5], ["O", "3k", 0.4792, 0.5208, 0.5], ["O", "6l", 0.0008, 0.3634, 0.7297], ["O", "6l", 0.3762, 0.0003, 0.1093]], "relaxed_in": "r²SCAN+U+rVV10 (U = 1.7 eV on Mn)", "starting_structure": "a calculated one from the Open Quantum Materials Database"}, "ground_state": {"method": "r²SCAN+U+rVV10", "program": "dft", "energy_above_hull_meV_per_atom": 0, "magnetic_order": "antiferromagnetic"}, "notes_on_the_results": {"notes": ["By Löwdin's projections, Bi1's p orbital along the axis of Vzz holds 0.52 electrons, and the two across it 0.46 each on average; Bi2's p orbital along the axis of Vzz holds 0.67 electrons, and the two across it 0.47 each on average. These counts move charge from anions to cations, so they compare only between sites with like neighbours, and to about 0.03 electron. In our tests such counts followed large changes of a gradient, but not always those of about 10%.", "The gradients are those of the magnetic state, whose order, uneven filling of the orbitals or slight distortion can give a site a gradient or an asymmetry that the structure's symmetry forbids. Where it makes a site's atoms differ, the largest is given. Vzz runs from −8.94 to −8.35 at O3. An NQR line leaves out the hyperfine field of that order, which would split it.", "Where the asymmetry is near 1, Vzz's sign and axis say little.", "The remaining notes are on the crystal's structure and ground state.", "In rougher runs, whose k-points may differ, another magnetic order lies only 2.8 meV per Mn above the one that is given, and has a gap in r²SCAN+U+rVV10 that is about 0.4 eV wider.", "The ground state's band edges weren't searched for again with spin–orbit coupling, so its gap with that may be too wide."]}, "run_times": {"this_property": ["r²SCAN+U+rVV10 single point with electric field gradients (46 atoms, 128 k-points, spin-polarised, 800 eV cutoff): 16 min on 16 vCPUs (AMD EPYC).", "r²SCAN+U+rVV10 single point (46 atoms, 128 k-points, spin-polarised): 5.8 min on 16 vCPUs (AMD EPYC).", "Together these used 5.8 vCPU-hours."]}}